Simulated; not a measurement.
{"fragment": "CH4", "formula": "CH4", "covered_by": "CH3*, 14 in the cell, or 10.3 a nm²", "face": "C54-TiSi₂(111)", "about": "Part of a network of reactions for the thermal atomic layer deposition of TiSi2 on itself. The slab was cut from the crystal at rev-vdW-DF2's lattice (a = 4.805, b = 8.267, c = 8.541 Å), and is 6.9 Å thick, with its lowest 42% of atoms held and Si outermost. In rev-vdW-DF2 it had the lowest surface energy of 26 endings of 9 low-index faces that aren't polar, each in its smallest cell, at chemical potentials midway between those of the film's equilibria with its two neighbouring solids. In rev-vdW-DF2's tests of this slab with Cl, CO and an adatom, a finer k-mesh than the energies' moved an energy of adsorption by up to 0.01 eV (1.1%), a wider cell (where the site was the same) by 0.006 eV (0.5%), and more held layers by 0.04 eV (3.5%), where the percentages are of those energies' mean size. The film is taken to be this form of the crystal, though it may grow in another, or be amorphous.", "method": "Plane-wave PAW DFT in our DFT code. rev-vdW-DF2 made the structures and vibrations, from starts that learned potentials proposed, and r²SCAN+rVV10, optB88-vdW and RPBE are single points on those structures. optB88-vdW is close kin to rev-vdW-DF2, so their agreement shows little. RPBE has no dispersion, so it binds large fragments too weakly, to the slab and to each other. A star marks what is adsorbed. Energies are electronic, with no zero-point energy unless they say so. PET-MAD ran with D3 dispersion. The slab is Ti24Si48, with its lowest 30 atoms held, in a cell of 1.36 nm² by 27.5 Å, with a dipole correction. Its k-mesh is 2×2 shifted for structures and 3×3 for energies, which are extrapolated from a Gaussian smearing of 0.2 eV. Each energy had a search for lower electronic states. rev-vdW-DF2's also tested for a magnet, and the other methods have spin only where it found one. In a bond or a structure the slab's atoms are marked (s) and the layer's (l), and z is from the slab's highest atom under the layer alone. Atoms count as bonded within 1.22 times the sum of their covalent radii plus 0.1 Å, and hollows of different stacking aren't told apart. Wavenumbers are with the slab held still, so by the reduced mass the stretch of a bond to one of its atoms is too low, by up to about half where that atom is much the lighter. The layer is held still too, so the stretch of a heavy atom's bond to one of its light atoms can be several times too low. The layer's copies are spectators, and whatever the equation names is added to them. Every structure has that same count, which stay whole on the slab but are arranged anew, and its energy is taken against the layer alone, as its own search arranged it, which needn't be the lowest way. What is added can squeeze the spectators into the rest of a small cell, which can cost more than on a wide face at this coverage. Only a metal atom that is added, bare or in a complex, may bond to spectators, and not if one of its ligands is their like. Any other bond to one counts as another species, and so as another step. Whether such a layer would form, or last at a process's temperature, isn't tested here.", "the_layer_alone_in_rev-vdW-DF2": {"copies_by_their_bonds": {"C to 1 Si": 9, "C to 1 Si and 1 Ti; H to 1 Ti": 3, "C to 1 Si and 1 Ti": 1, "C to 1 Si and 2 Ti; H to 1 Ti (×2)": 1}, "it_rebuilds_the_face": "It moves atoms of the slab by up to about 1.6 Å."}, "known_errors": ["Against 9 binding energies of H, O and small molecules on Ru, Rh and Ir, derived from measurements, the mean absolute error was 0.33 eV (29% of the mean size) in rev-vdW-DF2, 0.49 (43%) in r²SCAN+rVV10, 0.33 (29%) in optB88-vdW and 0.29 (25%) in RPBE. In rev-vdW-DF2, all of them were too strong. RPBE's error is mostly that of NH₃ and two alkanes, which it binds too weakly or not at all. In rev-vdW-DF2, 7 differences between them of over 0.2 eV (0.61 on average) were 25% off, and 100% had the right sign. So rev-vdW-DF2 missed our pass mark (0.2 eV and 25%, with differences under 50% off and 85% right in sign). Trends between faces are barely tested. No measured case had a halogen, a precursor or a large ligand, or was on Mo or a compound.", "That check is of clean faces. Among spectators only two values were checked, water's binding among O on Ru and CO's barrier to burning among O on Rh (with 0.44 of a layer, against the measured 0.5), and the mean absolute error was 0.18 eV (20% of the mean size) in rev-vdW-DF2, 0.33 (37%) in r²SCAN+rVV10, 0.18 (21%) in optB88-vdW and 0.27 (30%) in RPBE. These are too few for a pass.", "A lower arrangement may exist. A fragment that is no step's reactant has seldom had such a start.", "Of 161 random states and tops on covered faces, a search twice as long from another seed found one lower by over 0.1 eV for 29 (18%), by 1.12 eV at most, and only a higher one for 25. It found one for 1 of the 2 that had none.", "In 14 random cases with no spin in the narrower cells, VASP's r²SCAN+rVV10 gave the saddles' heights over their two ends within 0.008 eV of this program's on average (1.0% of their mean size), and 0.04 eV at worst."], "search": "The learned potential PET-MAD relaxed 124 starts, and then 64 changes to the lowest. Some were set aside, as two spectators came within bonding distance (42 starts); one of the slab's atoms left its site (10 starts); a spectator broke up (2 starts). Another learned potential relaxed the lowest again. DFT relaxed 5 of the proposed structures.", "reaction": "CH4(g) → CH4*", "its_energy_eV": {"covered": {"rev-vdW-DF2": -0.14, "r²SCAN+rVV10": -0.15, "optB88-vdW": -0.2, "RPBE": 0.06, "range": "0.26 eV, 189% of their mean size (0.06 eV without RPBE)", "signs": "differ, but only by RPBE's"}, "clean": {"rev-vdW-DF2": -0.13, "r²SCAN+rVV10": -0.13, "optB88-vdW": -0.17, "RPBE": 0.06}}, "rise_from_the_clean_face_eV": {"rev-vdW-DF2": -0.01, "r²SCAN+rVV10": -0.02, "optB88-vdW": -0.03, "RPBE": 0.0, "range": "0.03 eV, of values near zero (0.02 eV without RPBE)", "signs": "too near zero to tell"}, "in_rev-vdW-DF2": {"bonded": "it lies clear of the slab", "bonded_on_the_clean_face": "no bond to the slab", "bonds_to_the_slab_Å": "none, and the nearest contact is 4.74 Å", "own_bonds_Å": {"C1–H2": 1.1, "C1–H3": 1.1, "C1–H4": 1.1, "C1–H5": 1.1}, "bader_charge_e": -0.01, "bader_charges_e": {"C1": -0.01, "H2": -0.0, "H3": -0.0, "H4": -0.0, "H5": 0.01}, "work_function_eV": {"the_layer_alone": 3.66, "with_it": 3.64}, "wavenumbers_cm-1": "13i 34 68 74 94 101 1288 1290 1292 1507 1508 2944 3049 3050 3059", "to_the_nearest_spectators_Å": ["H4–H(l) 2.57", "H3–H(l) 2.62", "H2–H(l) 2.63"], "structure_Å": "C1 0.00 0.00 4.38; H2 -0.01 0.99 3.90; H3 0.98 -0.47 4.23; H4 -0.79 -0.63 3.94; H5 -0.18 0.12 5.45; H(l) -1.24 -1.20 1.48; H(l) 0.83 -1.45 1.80; H(l) -0.26 0.89 1.28"}, "notes_on_the_results": {"doubts": ["CH4*, with the layer, moves an atom of the slab by about 1.67 Å, so it doesn't simply lie on the face as that was cut."]}, "run_times": ["a search for a fragment's layers with the learned potential PET-MAD (168 atoms): 6,295 s on 16 vCPUs (AMD EPYC).", "anneals by molecular dynamics, and relaxations with a learned potential, and not DFT (128 atoms): 128 s on one shared H100.", "relaxations with a learned potential, and not DFT, 2 runs (128 to 133 atoms): 1 to 2 s each on one shared H100.", "rev-vdW-DF2 relaxation of a slab in our DFT code, 10 runs (128 to 133 atoms): 23 to 364 s each on 16 vCPUs (AMD EPYC, Intel Xeon).", "rev-vdW-DF2 single point on a slab in our DFT code, with a search for lower electronic states, 6 runs (128 to 133 atoms): 20 to 1,050 s each on 16 vCPUs (AMD EPYC, Intel Xeon).", "a search for a fragment's poses with the learned potential PET-MAD (77 atoms): 110 s on 16 vCPUs (AMD EPYC).", "a search for a fragment's poses among spectators with the learned potential PET-MAD (133 atoms): 1,308 s on 16 vCPUs (AMD EPYC).", "r²SCAN+rVV10 single point on a slab in our DFT code, with a search for lower electronic states, 3 runs (128 to 133 atoms): 287 to 475 s each on 16 vCPUs (Intel Xeon).", "optB88-vdW single point on a slab in our DFT code, with a search for lower electronic states, 3 runs (128 to 133 atoms): 54 to 207 s each on 16 vCPUs (AMD EPYC, Intel Xeon).", "RPBE single point on a slab in our DFT code, with a search for lower electronic states, 3 runs (128 to 133 atoms): 38 to 42 s each on 16 vCPUs (AMD EPYC).", "rev-vdW-DF2 force constants of an adsorbate by finite differences in our DFT code (133 atoms): 647 s on 16 vCPUs (Intel Xeon)."]}